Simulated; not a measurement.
{"formula": "EuTaO4", "space_group": "C2/c", "property": "orbital make-up of the electronic states", "method": {"name": "r²SCAN, with Löwdin's projections of the states", "program": "our DFT code", "known_error": "In our tests on 61 crystals, our DFT code and VASP agreed within 0.05 eV on a centre and 1 point on a share nine times in ten, but another choice of orbitals often changes a share by 10 to 60% of itself, and typically moves a centre by 0.1 eV, or by 0.3 for an early metal's d and 0.7 for a metal's p."}, "notes": ["Our DFT code projects the states on free atoms' orbitals, made orthogonal by Löwdin's method, and our own script averages over energy, so counts and shares are approximate.", "A shell's centre is the mean energy of the middle 80% of its filled states, over all its element's atoms, and its marks are the means around their 10% and 90% points. Its count includes its share of the bonds, so a formally empty shell has one too.", "What a shell has below the lowest energy that is counted, as in the 2s bands of N, O and F, is left out, so its count can be short.", "Energies are from the valence-band top, and states are counted down to −12 eV. A shell may have gaps between its marks, so its centre is a mean and needn't be a level. Weight in a distant band can pull a mark far out, and the centre too.", "The shares of the highest filled and the lowest empty state are means over any states that are degenerate with them. Those within 0.3 eV can differ, since a flatter band nearby can outweigh that state.", "The rest of the states lies in shells that aren't named, such as most elements' outer s, or in no orbital, as between the atoms. Most metals' empty p shells aren't projected on, so their neighbours' counts and shares take in part of that weight.", "The d shell of Eu is wide enough to take in part of the neighbours' states, so its weight in the filled states can be too high.", "These states are calculated without spin–orbit coupling, which would split Eu 4f and Ta 5d.", "The remaining notes are on the crystal's structure and ground state.", "r²SCAN puts Eu's filled 4f levels too high, which narrows the gap of a compound of divalent Eu or closes it, and its volume can be 5% too small. It also binds trivalent Eu too weakly, by about 0.6 eV for each Eu atom beyond its usual error, in our test against measurement.", "Beside the open 4f shell of trivalent Ce, Eu or Yb, the gap in r²SCAN usually opens at the 4f levels, and was 4 to 8 times too narrow in our tests on five oxides.", "r²SCAN can choose the wrong magnetic order, or give one to a crystal that really has none."], "caution": "The crystal's structure or ground state is in some doubt; see the notes after the results.", "structure": {"cell": {"a": 7.081, "b": 11.075, "c": 5.104, "beta": 130.32}, "sites": [["Eu", "4e", 0, 0.131, 0.25], ["Ta", "4e", 0, 0.6011, 0.25], ["O", "8f", 0.1551, 0.2904, 0.6639], ["O", "8f", 0.2373, 0.4695, 0.2049]], "relaxed_in": "r²SCAN", "starting_structure": "a calculated one from the Materials Project"}, "values": {"filled_shells": {"Eu 5d": {"electrons_per_atom": 1.1, "centre_eV": -3.23, "lower_mark_eV": -4.7, "upper_mark_eV": -1.3}, "Eu 4f": {"electrons_per_atom": 6.2, "centre_eV": -0.91, "lower_mark_eV": -1.8, "upper_mark_eV": -0.3}, "Ta 5d": {"electrons_per_atom": 2.4, "centre_eV": -3.74, "lower_mark_eV": -4.7, "upper_mark_eV": -2.0}, "O 2p": {"electrons_per_atom": 4.8, "centre_eV": -2.47, "lower_mark_eV": -4.4, "upper_mark_eV": -0.8}}, "shares_within_0.3_eV_of_the_valence_band_top_percent": {"Eu 4f": 64, "O 2p": 32, "Ta 5d": 1, "Eu 5d": 1, "the rest": 2}, "shares_within_0.3_eV_of_the_conduction_band_bottom_percent": {"Eu 4f": 87, "O 2p": 10, "Ta 5d": 1, "Eu 5d": 1, "the rest": 2}, "shares_of_the_highest_filled_state_percent": {"O 2p": 56, "Eu 4f": 42, "the rest": 2}, "shares_of_the_lowest_empty_state_percent": {"Eu 4f": 92, "O 2p": 4, "Ta 5d": 2, "the rest": 2}, "other_spins_edge_below_the_valence_band_top_eV": 0.4, "other_spins_edge_above_the_conduction_band_bottom_eV": 3.59, "top_and_bottom_have_opposite_spins": false}, "ground_state": {"method": "r²SCAN", "program": "our DFT code", "energy_above_hull_meV_per_atom": 0, "magnetic_order": "ferromagnetic", "kind_of_order_is_decided_in_this_method": false}, "notes_on_the_results": {"notes": ["The remaining notes are on the crystal's structure and ground state.", "Its Eu has a moment of about 6 μB, which marks it as trivalent, or nearly so. The real trivalent ion has no moment in its ground state, since its orbital moment, which is left out here, cancels its spin. r²SCAN also puts its one empty majority-spin 4f level at or just above the Fermi level, which closes any real gap or makes it far too narrow.", "The magnetic order is undecided, since the lowest states are too close to rank with confidence.", "The gap depends on the order: in r²SCAN and on the same k-points, another state, with opposed spins and no net moment, has a gap that is 0.23 eV wider."]}, "run_times": {"this_property": ["Our DFT code, r²SCAN single point with density of states (12 atoms, 7×7×7 k-mesh, 12×12×12 k-mesh for the density of states, spin-polarised): 81 s on 16 vCPUs (AMD EPYC)."]}}